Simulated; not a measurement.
{"formula": "V2MoSe4S2", "space_group": "P3m1", "property": "orbital make-up of the electronic states", "method": {"name": "r²SCAN+rVV10, with Löwdin's projections of the states", "program": "our DFT code", "known_error": "In our tests on 61 crystals, our DFT code and VASP agreed within 0.05 eV on a centre and 1 point on a share nine times in ten, but another choice of orbitals often changes a share by 10 to 60% of itself, and typically moves a centre by 0.1 eV, or by 0.3 for an early metal's d and 0.7 for a metal's p."}, "notes": ["Our DFT code projects the states on free atoms' orbitals, made orthogonal by Löwdin's method, and our own script averages over energy, so counts and shares are approximate.", "A shell's centre is the mean energy of the middle 80% of its filled states, over all its element's atoms, and its marks are the means around their 10% and 90% points. Its count includes its share of the bonds, so a formally empty shell has one too.", "Energies are from the valence-band top, and states are counted down to −17 eV. A shell may have gaps between its marks, so its centre is a mean and needn't be a level. Weight in a distant band can pull a mark far out, and the centre too.", "The shares of the highest filled and the lowest empty state are means over any states that are degenerate with them. Those within 0.3 eV can differ, since a flatter band nearby can outweigh that state.", "The rest of the states lies in shells that aren't named, such as most elements' outer s, or in no orbital, as between the atoms. Most metals' empty p shells aren't projected on, so their neighbours' counts and shares take in part of that weight.", "These states are calculated without spin–orbit coupling, which would split Se 4p.", "The remaining notes are on the crystal's structure and ground state.", "r²SCAN+rVV10 can choose the wrong magnetic order, or give one to a crystal that really has none."], "caution": "The crystal's structure or ground state is in some doubt; see the notes after the results.", "structure": {"cell": {"a": 3.269, "c": 19.658}, "sites": [["V", "1a", 0, 0, 0], ["V", "1b", "1/3", "2/3", 0.33], ["Mo", "1a", 0, 0, 0.6508], ["Se", "1a", 0, 0, 0.2486], ["Se", "1a", 0, 0, 0.4112], ["Se", "1b", "1/3", "2/3", 0.0814], ["Se", "1b", "1/3", "2/3", 0.9187], ["S", "1b", "1/3", "2/3", 0.5731], ["S", "1b", "1/3", "2/3", 0.7284]], "relaxed_in": "r²SCAN+rVV10", "starting_structure": "a calculated one from the Alexandria database"}, "values": {"filled_shells": {"V 3d": {"electrons_per_atom": 3.9, "centre_eV": -2.2, "lower_mark_eV": -5.8, "upper_mark_eV": -0.7}, "Mo 4d": {"electrons_per_atom": 5.1, "centre_eV": -3.57, "lower_mark_eV": null, "upper_mark_eV": -1.1}, "Se 4p": {"electrons_per_atom": 4.3, "centre_eV": -3.08, "lower_mark_eV": -5.3, "upper_mark_eV": -1.1}, "S 3p": {"electrons_per_atom": 4.3, "centre_eV": -3.86, "lower_mark_eV": -6.0, "upper_mark_eV": -1.8}}, "shares_within_0.3_eV_of_the_valence_band_top_percent": {"V 3d": 37, "Mo 4d": 25, "Se 4p": 18, "S 3p": 15, "the rest": 5}, "shares_within_0.3_eV_of_the_conduction_band_bottom_percent": {"V 3d": 79, "Se 4p": 13, "the rest": 8}, "shares_of_the_highest_filled_state_percent": {"V 3d": 31, "Mo 4d": 31, "S 3p": 20, "Se 4p": 12, "the rest": 6}, "shares_of_the_lowest_empty_state_percent": {"V 3d": 76, "Se 4p": 13, "the rest": 11}}, "ground_state": {"method": "r²SCAN+rVV10", "program": "our DFT code", "energy_above_hull_meV_per_atom": 35, "magnetic_order": "ferrimagnetic", "kind_of_order_is_decided_in_this_method": false}, "notes_on_the_results": {"notes": ["Part of Mo 4d lies far down, among the s bands, which pull its lower mark down to −8.5 eV, so that isn't given as a value.", "The remaining notes are on the crystal's structure and ground state.", "The magnetic order is undecided, since the lowest states are too close to rank with confidence. Its opposed V moments are equal, as in an antiferromagnet, and it counts as ferrimagnetic only because no symmetry relates their sites.", "The gap depends on the order: in r²SCAN+rVV10 and on the same k-points, another state, with a net moment of 2.0 μB per formula unit, has a gap that is 0.07 eV narrower.", "Calculated moments can open a gap as narrow as this crystal's in one that is really a metal, as r²SCAN's do in TaSe₂, though a real gap may also be wider."]}, "run_times": {"this_property": ["Our DFT code, r²SCAN+rVV10 single point with density of states (9 atoms, 300 k-points, 1,200-point k-mesh for the density of states, spin-polarised): 59 s on 16 vCPUs (AMD EPYC)."]}}